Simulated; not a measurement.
{"formula": "CrVO3", "space_group": "R-3", "property": "band gap", "method": {"name": "HSE06, without phonons or spin–orbit coupling", "program": "dft", "known_error": "In our tests on 44 magnetic insulators of 3d metals, HSE06 missed the measured gap, mostly an edge of absorption, by 0.7 eV on average, and was usually too wide."}, "notes": ["Whether the gap is direct is judged in the zone of the magnetic cell, which is twice as large as the crystal's primitive cell and folds its bands.", "Excitations within a partly filled d shell can absorb light far below this gap.", "The remaining notes are on the crystal's structure and ground state.", "r²SCAN+U can choose the wrong magnetic order, or give one to a crystal that really has none."], "structure": {"cell": {"a": 4.991, "c": 13.812}, "sites": [["Cr", "6c", 0, 0, 0.1531], ["V", "6c", 0, 0, 0.3504], ["O", "18f", 0.001, 0.3064, 0.7511]], "relaxed_in": "r²SCAN+U (U = 1 eV on Cr and 1 eV on V)", "starting_structure": "a calculated one from the Open Quantum Materials Database"}, "values": {"band_gap_eV": 2.75, "gap_type": "indirect, but nearly direct", "least_direct_gap_eV": 2.78, "sizes_of_the_largest_moments_within_atomic_spheres_μB": {"Cr": 2.44, "V": 1.53}}, "ground_state": {"method": "r²SCAN+U", "program": "dft", "energy_above_hull_meV_per_atom": 1, "band_gap_eV": 1.21, "magnetic_order": "antiferromagnetic"}, "run_times": {"this_property": ["HSE06 single point with band energies (20 atoms, 49 k-points, bands at 4 k-points, spin-polarised): 69 s on 16 vCPUs (AMD EPYC)."]}}